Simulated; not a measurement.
{"formula": "RaReF6", "space_group": "R-3m", "property": "magnetocrystalline anisotropy and orbital moments", "method": {"name": "r²SCAN with spin–orbit coupling", "program": "dft", "known_error": "On insulators with first-row d³ or high-spin d⁵ ions in our tests, it missed the measured anisotropy by up to 0.35 meV per magnetic atom."}, "notes": ["These values belong to the calculated collinear order, which may well not be the real one, and another order would have others.", "With 4d and 5d ions we have set three insulators against measurements, whose sizes are uncertain by a factor of two or three. For SrRu₂O₆ and NaOsO₃ r²SCAN gave the measured easy axis, but a smaller size, by up to about five times, or fifteen with canting left out. For (NH₄)₂ReF₆, with rubidium standing in for its ammonium, it gave about twice the size that a powder's susceptibility suggests, and the other sign.", "The finest k-mesh has 250 points, with a smearing of 0.05 eV.", "The anisotropy is for 0 K, and includes the dipolar energy.", "The remaining notes are on the crystal's structure and ground state.", "Nearly all the compounds of Ra from which the hull is built are copies of like elements' compounds, so a missing competing phase is likelier than usual.", "With spin–orbit coupling a gap in r²SCAN is usually too narrow, so it needn't be nearer the real one than the gap without.", "The magnetic orders were compared without spin–orbit coupling, which is strong on Re, and can change which is lowest.", "r²SCAN can choose the wrong magnetic order, or give one to a crystal that really has none."], "caution": "The crystal's structure or ground state is in some doubt; see the notes after the results.", "values": {"anisotropy_constant_MJ_per_m3": -16.1, "anisotropy_energy_meV_per_magnetic_atom": -13, "easy_plane_at_right_angles_to": "c", "direction_is_clear_of_the_known_error": true, "field_that_turns_it_out_of_the_plane_T": 150, "spin_magnetisation_T": 0.28}, "structure": {"cell": {"a": 7.617, "c": 7.519}, "sites": [["Ra", "3a", 0, 0, 0], ["Re", "3b", 0, 0, 0.5], ["F", "18h", 0.1163, 0.8837, 0.6624]], "relaxed_in": "r²SCAN", "starting_structure": "a guess, made by putting other elements into another crystal's structure, with its cell estimated from like compounds, by learned potentials and a fit to DFT's volumes"}, "ground_state": {"method": "r²SCAN", "program": "dft", "energy_above_hull_meV_per_atom": 0, "magnetic_order": "ferromagnetic", "kind_of_order_is_decided_in_this_method": false}, "notes_on_the_results": {"notes": ["The anisotropy is from self-consistent runs with spin–orbit coupling, since second variation fails for it. In r²SCAN, without the coupling, the spin moments within atomic spheres are Re 1.48, F 0.07 μB. Without spin–orbit coupling, and on a rough k-mesh, the gap is about 2.6 eV. With the coupling, the narrowest in the self-consistent runs is 2.28 eV.", "The spins lie in the plane at right angles to c. Along c they cost 12.65 meV per magnetic atom more, so K = −16.09 MJ/m³.", "No orbital moments are given, since they come from second variation, which fails for this crystal.", "As a magnet it has no easy axis, and so no magnetic hardness.", "The remaining notes are on the crystal's structure and ground state.", "The magnetic order is undecided, since the lowest states are too close to rank with confidence.", "The gap depends on the order: in r²SCAN and on the same k-points, another state, with opposed spins and no net moment, has a gap that is 0.08 eV wider.", "Without a U, the gap in r²SCAN of a compound with moments on an open d shell can be several times too narrow."]}, "run_times": {"this_property": ["r²SCAN single point with force-theorem magnetic anisotropy, stopped by an error (8 atoms, 108 k-points, spin-polarised): 11 s on 16 vCPUs (Intel Xeon).", "r²SCAN single point (8 atoms, 108 k-points, spin-polarised): 21 s on 4 vCPUs (Intel Xeon).", "pymatgen, Ewald sums of magnetic dipoles: 1 s on 4 vCPUs (AMD EPYC).", "r²SCAN+SOC single point, 2 runs (8 atoms, 108 k-points): 89 s to 2.0 min each on 4 vCPUs (Intel Xeon).", "r²SCAN+SOC single point, 2 runs (8 atoms, 250 k-points): 51 to 73 s each on 16 vCPUs (Intel Xeon).", "Together these used 51 vCPU-minutes."]}}